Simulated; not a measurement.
{"formula": "AgCuPO4", "space_group": "P2_1/c", "property": "infrared spectrum", "method": {"name": "r²SCAN, from the harmonic vibrations at Γ and the Born charges, with those charges from Berry phases, and with the electronic permittivity in HSE06", "program": "dft", "known_error": "In our tests of r²SCAN on 200 measured infrared and Raman lines of 41 crystals, half of the frequencies were within 1.6% and nine in ten within 7%, soft ones worst, but no intensity was compared with a measurement; none of those tests was on a magnet."}, "notes": ["In our tests HSE06's electronic permittivity was 5% below the measured one in MnO, and 7 to 25% below PBEsol+U's in four oxides.", "By symmetry, the optical modes are 21Ag + 21Bg, seen in Raman spectra alone; and 20Au + 19Bu, seen in infrared spectra alone.", "Only a few kinds of bond are examined in naming a mode's motion, so it may also stretch others.", "The lines are at their harmonic, transverse frequencies. Stability away from Γ wasn't calculated. Intensities are areas, averaged over directions and for a mole of the formula as it's written. A relative one has the largest as 100, and is null where symmetry forbids the line. Brackets give the direction of the field that is absorbed. Only the main shares of the kinetic energy are given.", "The remaining notes are on the crystal's structure and ground state.", "r²SCAN binds monovalent Cu in oxides too weakly against divalent Cu and the metal, by about 0.1 eV for each Cu atom in our test against measurement. So it makes Cu₂O unstable against CuO and Cu, though the real one is stable.", "r²SCAN can choose the wrong magnetic order, or give one to a crystal that really has none."], "caution": "Some of these results are doubtful; see the notes after them.", "values": {"infrared_active_lines": 39, "strongest_line_cm-1": 1020, "its_intensity_km_per_mol": 698, "total_intensity_km_per_mol": 4573, "highest_polar_longitudinal_frequency_cm-1": 1122, "lines": [{"frequency_cm-1": 46, "symmetry": "Ag", "relative_intensity": null, "raman_active": true, "kinetic_energy": "Ag 94%"}, {"frequency_cm-1": 52, "symmetry": "Au (∥ b)", "relative_intensity": 0, "raman_active": false, "kinetic_energy": "Ag 55%, O 26%, Cu 16%"}, {"frequency_cm-1": 66, "symmetry": "Bg", "relative_intensity": null, "raman_active": true, "kinetic_energy": "Ag 92%"}, {"frequency_cm-1": 67, "symmetry": "Ag", "relative_intensity": null, "raman_active": true, "kinetic_energy": "Ag 93%"}, {"frequency_cm-1": 68, "symmetry": "Au (∥ b)", "relative_intensity": 0, "raman_active": false, "kinetic_energy": "Ag 90%"}, {"frequency_cm-1": 70, "symmetry": "Bg", "relative_intensity": null, "raman_active": true, "kinetic_energy": "Ag 87%"}, {"frequency_cm-1": 74, "symmetry": "Ag", "relative_intensity": null, "raman_active": true, "kinetic_energy": "Cu 85%"}, {"frequency_cm-1": 79, "symmetry": "Bu (⊥ b)", "relative_intensity": 0, "raman_active": false, "kinetic_energy": "Ag 91%"}, {"frequency_cm-1": 80, "symmetry": "Au (∥ b)", "relative_intensity": 2, "raman_active": false, "kinetic_energy": "Ag 59%, Cu 20%, O 18%"}, {"frequency_cm-1": 82, "symmetry": "Bg", "relative_intensity": null, "raman_active": true, "kinetic_energy": "Cu 67%, Ag 25%"}, {"frequency_cm-1": 84, "symmetry": "Bu (⊥ b)", "relative_intensity": 0, "raman_active": false, "kinetic_energy": "Ag 53%, Cu 35%"}, {"frequency_cm-1": 90, "symmetry": "Au (∥ b)", "relative_intensity": 0, "raman_active": false, "kinetic_energy": "Cu 83%"}, {"frequency_cm-1": 99, "symmetry": "Bg", "relative_intensity": null, "raman_active": true, "kinetic_energy": "O 41%, Ag 40%"}, {"frequency_cm-1": 100, "symmetry": "Ag", "relative_intensity": null, "raman_active": true, "kinetic_energy": "Ag 93%"}, {"frequency_cm-1": 116, "symmetry": "Bg", "relative_intensity": null, "raman_active": true, "kinetic_energy": "O 59%, Cu 20%, Ag 17%"}, {"frequency_cm-1": 117, "symmetry": "Bu (⊥ b)", "relative_intensity": 10, "raman_active": false, "kinetic_energy": "Cu 49%, O 41%"}, {"frequency_cm-1": 127, "symmetry": "Au (∥ b)", "relative_intensity": 0, "raman_active": false, "kinetic_energy": "O 54%, Ag 30%"}, {"frequency_cm-1": 137, "symmetry": "Bu (⊥ b)", "relative_intensity": 16, "raman_active": false, "kinetic_energy": "O 37%, Cu 29%, Ag 23%"}, {"frequency_cm-1": 138, "symmetry": "Au (∥ b)", "relative_intensity": 0, "raman_active": false, "kinetic_energy": "O 59%, Cu 25%"}, {"frequency_cm-1": 147, "symmetry": "Ag", "relative_intensity": null, "raman_active": true, "kinetic_energy": "O 63%, P 17%, Cu 16%"}, {"frequency_cm-1": 148, "symmetry": "Bg", "relative_intensity": null, "raman_active": true, "kinetic_energy": "O 38%, Cu 32%, Ag 17%"}, {"frequency_cm-1": 150, "symmetry": "Bu (⊥ b)", "relative_intensity": 5, "raman_active": false, "kinetic_energy": "Ag 44%, Cu 28%, O 19%"}, {"frequency_cm-1": 155, "symmetry": "Ag", "relative_intensity": null, "raman_active": true, "kinetic_energy": "O 73%, Cu 15%"}, {"frequency_cm-1": 163, "symmetry": "Au (∥ b)", "relative_intensity": 2, "raman_active": false, "kinetic_energy": "O 62%, P 20%, Cu 16%", "motion": "shifts PO₄ groups"}, {"frequency_cm-1": 168, "symmetry": "Ag", "relative_intensity": null, "raman_active": true, "kinetic_energy": "Cu 53%, O 35%"}, {"frequency_cm-1": 180, "symmetry": "Bg", "relative_intensity": null, "raman_active": true, "kinetic_energy": "O 59%, P 18%", "motion": "shifts PO₄ groups"}, {"frequency_cm-1": 182, "symmetry": "Bu (⊥ b)", "relative_intensity": 0, "raman_active": false, "kinetic_energy": "O 82%", "motion": "turns PO₄ groups"}, {"frequency_cm-1": 195, "symmetry": "Bg", "relative_intensity": null, "raman_active": true, "kinetic_energy": "O 69%, Cu 16%"}, {"frequency_cm-1": 202, "symmetry": "Ag", "relative_intensity": null, "raman_active": true, "kinetic_energy": "O 47%, Cu 46%"}, {"frequency_cm-1": 204, "symmetry": "Bg", "relative_intensity": null, "raman_active": true, "kinetic_energy": "O 51%, Cu 30%"}, {"frequency_cm-1": 208, "symmetry": "Au (∥ b)", "relative_intensity": 1, "raman_active": false, "kinetic_energy": "O 86%", "motion": "turns PO₄ groups"}, {"frequency_cm-1": 232, "symmetry": "Bu (⊥ b)", "relative_intensity": 0, "raman_active": false, "kinetic_energy": "O 92%", "motion": "turns PO₄ groups"}, {"frequency_cm-1": 235, "symmetry": "Ag", "relative_intensity": null, "raman_active": true, "kinetic_energy": "O 73%, P 23%", "motion": "shifts PO₄ groups"}, {"frequency_cm-1": 256, "symmetry": "Bg", "relative_intensity": null, "raman_active": true, "kinetic_energy": "O 95%", "motion": "turns PO₄ groups"}, {"frequency_cm-1": 263, "symmetry": "Ag", "relative_intensity": null, "raman_active": true, "kinetic_energy": "O 84%"}, {"frequency_cm-1": 273, "symmetry": "Bu (⊥ b)", "relative_intensity": 0, "raman_active": false, "kinetic_energy": "O 96%", "motion": "turns PO₄ groups"}, {"frequency_cm-1": 276, "symmetry": "Au (∥ b)", "relative_intensity": 0, "raman_active": false, "kinetic_energy": "O 70%, P 28%", "motion": "shifts PO₄ groups"}, {"frequency_cm-1": 293, "symmetry": "Au (∥ b)", "relative_intensity": 43, "raman_active": false, "kinetic_energy": "O 47%, Cu 46%"}, {"frequency_cm-1": 295, "symmetry": "Ag", "relative_intensity": null, "raman_active": true, "kinetic_energy": "O 64%, Cu 25%"}, {"frequency_cm-1": 302, "symmetry": "Bg", "relative_intensity": null, "raman_active": true, "kinetic_energy": "O 45%, Cu 41%", "motion": "stretches Cu–O"}, {"frequency_cm-1": 304, "symmetry": "Bu (⊥ b)", "relative_intensity": 0, "raman_active": false, "kinetic_energy": "O 57%, Cu 35%"}, {"frequency_cm-1": 314, "symmetry": "Au (∥ b)", "relative_intensity": 2, "raman_active": false, "kinetic_energy": "O 58%, Cu 36%"}, {"frequency_cm-1": 325, "symmetry": "Ag", "relative_intensity": null, "raman_active": true, "kinetic_energy": "O 57%, Cu 35%"}, {"frequency_cm-1": 331, "symmetry": "Bu (⊥ b)", "relative_intensity": 21, "raman_active": false, "kinetic_energy": "O 45%, Cu 38%, P 16%"}, {"frequency_cm-1": 334, "symmetry": "Bg", "relative_intensity": null, "raman_active": true, "kinetic_energy": "O 49%, Cu 36%"}, {"frequency_cm-1": 383, "symmetry": "Ag", "relative_intensity": null, "raman_active": true, "kinetic_energy": "O 92%", "motion": "bends PO₄ groups"}, {"frequency_cm-1": 407, "symmetry": "Bg", "relative_intensity": null, "raman_active": true, "kinetic_energy": "O 94%", "motion": "bends PO₄ groups"}, {"frequency_cm-1": 409, "symmetry": "Bu (⊥ b)", "relative_intensity": 2, "raman_active": false, "kinetic_energy": "O 88%", "motion": "bends PO₄ groups"}, {"frequency_cm-1": 424, "symmetry": "Au (∥ b)", "relative_intensity": 0, "raman_active": false, "kinetic_energy": "O 99%", "motion": "bends PO₄ groups"}, {"frequency_cm-1": 450, "symmetry": "Ag", "relative_intensity": null, "raman_active": true, "kinetic_energy": "O 97%", "motion": "bends PO₄ groups"}, {"frequency_cm-1": 477, "symmetry": "Bg", "relative_intensity": null, "raman_active": true, "kinetic_energy": "O 86%", "motion": "bends PO₄ groups"}, {"frequency_cm-1": 485, "symmetry": "Bu (⊥ b)", "relative_intensity": 4, "raman_active": false, "kinetic_energy": "O 88%", "motion": "bends PO₄ groups"}, {"frequency_cm-1": 494, "symmetry": "Au (∥ b)", "relative_intensity": 4, "raman_active": false, "kinetic_energy": "O 86%", "motion": "bends PO₄ groups"}, {"frequency_cm-1": 506, "symmetry": "Ag", "relative_intensity": null, "raman_active": true, "kinetic_energy": "O 66%, P 33%", "motion": "bends PO₄ groups"}, {"frequency_cm-1": 516, "symmetry": "Bu (⊥ b)", "relative_intensity": 3, "raman_active": false, "kinetic_energy": "O 67%, P 27%", "motion": "bends PO₄ groups"}, {"frequency_cm-1": 520, "symmetry": "Bg", "relative_intensity": null, "raman_active": true, "kinetic_energy": "O 66%, P 32%", "motion": "bends PO₄ groups"}, {"frequency_cm-1": 526, "symmetry": "Au (∥ b)", "relative_intensity": 8, "raman_active": false, "kinetic_energy": "O 75%, P 22%", "motion": "bends PO₄ groups"}, {"frequency_cm-1": 541, "symmetry": "Bu (⊥ b)", "relative_intensity": 21, "raman_active": false, "kinetic_energy": "O 72%, P 26%", "motion": "bends PO₄ groups"}, {"frequency_cm-1": 543, "symmetry": "Au (∥ b)", "relative_intensity": 0, "raman_active": false, "kinetic_energy": "O 71%, P 25%", "motion": "bends PO₄ groups"}, {"frequency_cm-1": 570, "symmetry": "Bg", "relative_intensity": null, "raman_active": true, "kinetic_energy": "O 70%, P 30%", "motion": "bends PO₄ groups"}, {"frequency_cm-1": 583, "symmetry": "Ag", "relative_intensity": null, "raman_active": true, "kinetic_energy": "O 71%, P 25%", "motion": "bends PO₄ groups"}, {"frequency_cm-1": 591, "symmetry": "Bu (⊥ b)", "relative_intensity": 23, "raman_active": false, "kinetic_energy": "O 76%, P 21%", "motion": "bends PO₄ groups"}, {"frequency_cm-1": 602, "symmetry": "Ag", "relative_intensity": null, "raman_active": true, "kinetic_energy": "O 71%, P 25%", "motion": "bends PO₄ groups"}, {"frequency_cm-1": 612, "symmetry": "Bg", "relative_intensity": null, "raman_active": true, "kinetic_energy": "O 79%, P 20%", "motion": "bends PO₄ groups"}, {"frequency_cm-1": 632, "symmetry": "Au (∥ b)", "relative_intensity": 7, "raman_active": false, "kinetic_energy": "O 72%, P 20%", "motion": "bends PO₄ groups"}, {"frequency_cm-1": 883, "symmetry": "Au (∥ b)", "relative_intensity": 84, "raman_active": false, "kinetic_energy": "O 71%, P 29%", "motion": "stretches P–O antisymmetrically"}, {"frequency_cm-1": 898, "symmetry": "Bu (⊥ b)", "relative_intensity": 54, "raman_active": false, "kinetic_energy": "O 74%, P 25%", "motion": "stretches P–O"}, {"frequency_cm-1": 920, "symmetry": "Ag", "relative_intensity": null, "raman_active": true, "kinetic_energy": "O 66%, P 34%", "motion": "stretches P–O antisymmetrically"}, {"frequency_cm-1": 938, "symmetry": "Bg", "relative_intensity": null, "raman_active": true, "kinetic_energy": "O 92%", "motion": "stretches P–O"}, {"frequency_cm-1": 940, "symmetry": "Au (∥ b)", "relative_intensity": 57, "raman_active": false, "kinetic_energy": "O 85%, P 15%", "motion": "stretches P–O"}, {"frequency_cm-1": 944, "symmetry": "Ag", "relative_intensity": null, "raman_active": true, "kinetic_energy": "O 89%", "motion": "stretches P–O"}, {"frequency_cm-1": 945, "symmetry": "Bu (⊥ b)", "relative_intensity": 47, "raman_active": false, "kinetic_energy": "O 72%, P 27%", "motion": "stretches P–O"}, {"frequency_cm-1": 946, "symmetry": "Bg", "relative_intensity": null, "raman_active": true, "kinetic_energy": "O 66%, P 34%", "motion": "stretches P–O antisymmetrically"}, {"frequency_cm-1": 1020, "symmetry": "Bu (⊥ b)", "relative_intensity": 100, "raman_active": false, "kinetic_energy": "O 74%, P 25%", "motion": "stretches P–O"}, {"frequency_cm-1": 1021, "symmetry": "Ag", "relative_intensity": null, "raman_active": true, "kinetic_energy": "O 73%, P 27%", "motion": "stretches P–O antisymmetrically"}, {"frequency_cm-1": 1043, "symmetry": "Au (∥ b)", "relative_intensity": 38, "raman_active": false, "kinetic_energy": "O 61%, P 39%", "motion": "stretches P–O antisymmetrically"}, {"frequency_cm-1": 1056, "symmetry": "Bg", "relative_intensity": null, "raman_active": true, "kinetic_energy": "O 65%, P 35%", "motion": "stretches P–O antisymmetrically"}, {"frequency_cm-1": 1060, "symmetry": "Bu (⊥ b)", "relative_intensity": 83, "raman_active": false, "kinetic_energy": "O 59%, P 41%", "motion": "stretches P–O antisymmetrically"}, {"frequency_cm-1": 1070, "symmetry": "Au (∥ b)", "relative_intensity": 13, "raman_active": false, "kinetic_energy": "O 62%, P 38%", "motion": "stretches P–O antisymmetrically"}, {"frequency_cm-1": 1081, "symmetry": "Bg", "relative_intensity": null, "raman_active": true, "kinetic_energy": "O 60%, P 40%", "motion": "stretches P–O antisymmetrically"}, {"frequency_cm-1": 1084, "symmetry": "Ag", "relative_intensity": null, "raman_active": true, "kinetic_energy": "O 58%, P 42%", "motion": "stretches P–O antisymmetrically"}]}, "structure": {"cell": {"a": 7.865, "b": 5.594, "c": 7.535, "beta": 98.68}, "sites": [["Ag", "4e", 0.0688, 0.1195, 0.3071], ["Cu", "4e", 0.4076, 0.1203, 0.6384], ["P", "4e", 0.2754, 0.6172, 0.4912], ["O", "4e", 0.1053, 0.7473, 0.4892], ["O", "4e", 0.2723, 0.0143, 0.8123], ["O", "4e", 0.3109, 0.0592, 0.1519], ["O", "4e", 0.4274, 0.6965, 0.0192]], "relaxed_in": "r²SCAN", "starting_structure": "a measured one from the Crystallography Open Database"}, "ground_state": {"method": "r²SCAN", "program": "dft", "energy_above_hull_meV_per_atom": 3, "magnetic_order": "antiferromagnetic"}, "notes_on_the_results": {"notes": ["The second strongest line, at 883 cm⁻¹, is 84% as strong as the strongest, so a small error could make them change places.", "The Born charges, as means over directions and each element's atoms, are 1.36 for Ag, 2.11 for Cu, 3.86 for P and −1.83 for O. A line's dipole needn't follow from the mean Born charges, since their principal values run from 1.13 to 1.64 for Ag, from 1.57 to 2.49 for Cu and from −3.06 to −1.12 for O.", "The remaining notes are on the crystal's structure and ground state.", "Without a U, the gap in r²SCAN of a compound with moments on an open d shell can be several times too narrow."]}, "run_times": {"this_property": ["r²SCAN finite-difference Γ-point phonons with their ground state (28 atoms, 72 k-points, spin-polarised): 1.9 h on 16 vCPUs (AMD EPYC).", "r²SCAN single point with Berry-phase polarisation, 43 runs (28 atoms, 175 k-points, spin-polarised): 4.8 to 10 min each on 16 vCPUs (AMD EPYC), summing to 5.1 h.", "HSE06 single point (28 atoms, 24 k-points, spin-polarised): 2.0 min on 16 vCPUs (AMD EPYC).", "HSE06 DFPT permittivity and Born charges with their ground state (28 atoms, 24 k-points, spin-polarised): 37 min on 32 vCPUs (AMD EPYC).", "Together these used 132 vCPU-hours."]}}